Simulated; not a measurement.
{"formula": "K2UPuN4", "space_group": "P2/m", "property": "orbital make-up of the electronic states", "method": {"name": "r²SCAN, with Löwdin's projections of the states", "program": "our DFT code", "known_error": "In our tests on 61 crystals, our DFT code and VASP agreed within 0.05 eV on a centre and 1 point on a share nine times in ten, but another choice of orbitals often changes a share by 10 to 60% of itself, and typically moves a centre by 0.1 eV, or by 0.3 for an early metal's d and 0.7 for a metal's p."}, "notes": ["Our DFT code projects the states on free atoms' orbitals, made orthogonal by Löwdin's method, and our own script averages over energy, so counts and shares are approximate.", "A shell's centre is the mean energy of the middle 80% of its filled states, over all its element's atoms, and its marks are the means around their 10% and 90% points. Its count includes its share of the bonds, so a formally empty shell has one too.", "What a shell has below the lowest energy that is counted, as in the 2s bands of N, O and F, is left out, so its count can be short.", "Energies are from the valence-band top, and states are counted down to −12 eV, or −17 for K 3p. A shell may have gaps between its marks, so its centre is a mean and needn't be a level. Weight in a distant band can pull a mark far out, and the centre too.", "In reality the 5f states of U and Pu are much changed by spin–orbit coupling and by correlation, which are left out, so their figures are only a rough guide.", "The shares of the highest filled and the lowest empty state are means over any states that are degenerate with them. Those within 0.3 eV can differ, since a flatter band nearby can outweigh that state.", "The rest of the states lies in shells that aren't named, such as most elements' outer s, or in no orbital, as between the atoms. Most metals' empty p shells aren't projected on, so their neighbours' counts and shares take in part of that weight.", "The d shells of U and Pu are wide enough to take in part of the neighbours' states, so their weight in the filled states can be too high.", "The remaining notes are on the crystal's structure and ground state.", "A partly filled 5f shell has several states in r²SCAN, and a calculation can end in one that is up to 0.1 eV per atom above the lowest, with another gap and another ranking of the magnetic orders. In our tests against measurement, r²SCAN bound U₂N₃ too strongly, by 0.12 to 0.15 eV per atom, though it had UN's formation energy right.", "r²SCAN puts the filled 5f levels of plutonium too high and the empty ones too low, so the real gap may be much wider than r²SCAN's.", "With spin–orbit coupling a gap in r²SCAN is usually too narrow, so it needn't be nearer the real one than the gap without.", "r²SCAN can choose the wrong magnetic order, or give one to a crystal that really has none."], "caution": "The crystal's structure or ground state is in some doubt; see the notes after the results.", "structure": {"cell": {"a": 6.104, "b": 3.536, "c": 6.684, "beta": 108.08}, "sites": [["K", "1a", 0, 0, 0], ["K", "1e", 0.5, 0.5, 0], ["U", "1f", 0, 0.5, 0.5], ["Pu", "1g", 0.5, 0, 0.5], ["N", "2m", 0.204, 0, 0.6641], ["N", "2n", 0.2611, 0.5, 0.3409]], "relaxed_in": "r²SCAN", "starting_structure": "a calculated one from the Alexandria database"}, "values": {"filled_shells": {"K 3p": {"electrons_per_atom": 6.0, "centre_eV": -14.68, "lower_mark_eV": -15.1, "upper_mark_eV": -14.2}, "U 6d": {"electrons_per_atom": 1.9, "centre_eV": -3.1, "lower_mark_eV": -4.2, "upper_mark_eV": -1.6}, "U 5f": {"electrons_per_atom": 2.6, "centre_eV": -1.83, "lower_mark_eV": -3.3, "upper_mark_eV": -0.7}, "Pu 6d": {"electrons_per_atom": 1.7, "centre_eV": -2.84, "lower_mark_eV": -6.4, "upper_mark_eV": -1.5}, "Pu 5f": {"electrons_per_atom": 5.0, "centre_eV": -1.02, "lower_mark_eV": -2.6, "upper_mark_eV": -0.2}, "N 2p": {"electrons_per_atom": 3.9, "centre_eV": -2.36, "lower_mark_eV": -3.7, "upper_mark_eV": -1.1}}, "shares_within_0.3_eV_of_the_valence_band_top_percent": {"Pu 5f": 66, "N 2p": 20, "U 5f": 9, "U 6d": 1, "Pu 6d": 1, "the rest": 4}, "shares_within_0.3_eV_of_the_conduction_band_bottom_percent": {"Pu 5f": 51, "U 5f": 40, "N 2p": 3, "Pu 6d": 2, "U 6d": 1, "the rest": 3}, "shares_of_the_highest_filled_state_percent": {"Pu 5f": 57, "N 2p": 28, "U 5f": 11, "the rest": 5}, "shares_of_the_lowest_empty_state_percent": {"Pu 5f": 77, "U 5f": 16, "N 2p": 4, "the rest": 2}, "other_spins_edge_below_the_valence_band_top_eV": 0.7, "other_spins_edge_above_the_conduction_band_bottom_eV": 0.11, "top_and_bottom_have_opposite_spins": false}, "ground_state": {"method": "r²SCAN", "program": "our DFT code", "energy_above_hull_meV_per_atom": 0, "magnetic_order": "ferromagnetic", "kind_of_order_is_decided_in_this_method": false}, "notes_on_the_results": {"notes": ["The highest energy at which K 3p holds most of the states is −14.21 eV, with no empty range between that and the next filled states.", "The remaining notes are on the crystal's structure and ground state.", "The ground state's moments on plutonium are the spins alone, without the orbital moments that spin–orbit coupling brings. The real moments on plutonium, and their order, may be quite different, or they may vanish.", "The magnetic order is undecided, since the states that were compared may fill their orbitals differently."]}, "run_times": {"this_property": ["Our DFT code, r²SCAN single point with density of states (8 atoms, 200 k-points, 1,440-point k-mesh for the density of states, spin-polarised): 3.4 min on 16 vCPUs (Intel Xeon)."]}}